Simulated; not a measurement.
{"formula": "Zn5Al3", "space_group": "Cmmm", "property": "optical response and colour of a metal", "method": {"name": "r²SCAN", "program": "dft", "known_error": "In our tests on 21 metals, its reflectance near 633 nm missed the measured one by 4 percentage points in the median, but by 19 to 28 in copper, TiN and AuAl₂, and in an earlier test by 38 in VN."}, "notes": ["The spectrum is that of independent particles, without local fields or spin–orbit coupling. The free electrons' damping isn't calculated, but taken as 0.1 eV. The transitions between bands are smeared by 0.1 eV, and their lifetimes, which would smooth peaks and dips, are left out.", "A reflectance is a flat surface's at normal incidence, and the colour is that of its mirror reflection in daylight. They and ε are means over polarisations. The film is free-standing and has that mean ε, and the sunlight is AM1.5G. The sphere is far smaller than the wavelength, and a value for a range is a mean over photon energy. The dip is the lowest clear local minimum from 390 to 750 nm, and its place is only rough.", "The lowest plasmon is taken as the first energy at which ε₁ rises through zero with an ε₂ under 2, or under 5 if that zero is sharp. The strongest peak of energy loss can lie far higher. Over 8 eV ε₁ often grazes zero, so the plasmon can be many eV wide, and another zero could have counted. Its energy hasn't been tested against measurement."], "values": {"unscreened_plasma_energy_of_free_electrons_eV": 11.22, "least_unscreened_plasma_energy_over_polarisations_eV": 10.94, "polarisation_of_plasmon_and_onset": "none, as they are those of the mean ε", "lowest_plasmon_eV": 13.92, "interband_onset_eV": null, "reflectance_percent": {"450 nm": 84, "550 nm": 73, "633 nm": 78, "650 nm": 82}, "permittivity_at_633_nm": {"ε1": -19, "ε2": 15}, "dip_in_reflectance": {"wavelength_nm": 580, "reflectance_percent": 72}, "interband_ε2": {"0.5 eV": 111, "0.75 eV": 27, "1 eV": 11, "1.25 eV": 6.3, "1.5 eV": 5.0, "2 eV": 16, "3 eV": 10, "5 eV": 1.4}, "plasmonic_quality_−ε1/ε2_at_633_nm": 1.3, "colour_CIELAB": {"L*": 89, "a*": 3, "b*": -7, "C*": 7}, "sunlight_absorbed_by_an_opaque_piece_percent": 11, "daylight_through_a_10_nm_film_percent": 13, "width_of_hyperbolic_range_eV": 0.0, "absorption_of_a_small_sphere_in_water_um2_per_um3": {"400 to 700 nm": 5.8, "700 to 1350 nm": 0.47}, "mean_interband_ε2_from_800_to_2500_nm": 22}, "structure": {"cell": {"a": 7.838, "b": 7.854, "c": 3.925}, "sites": [["Zn", "2a", 0, 0, 0], ["Zn", "4e", 0.25, 0.25, 0], ["Zn", "4h", 0.2516, 0, 0.5], ["Al", "2b", 0.5, 0, 0], ["Al", "4j", 0, 0.2453, 0.5]], "relaxed_in": "r²SCAN", "starting_structure": "a calculated one from the Alexandria database"}, "ground_state": {"method": "r²SCAN", "program": "dft", "energy_above_hull_meV_per_atom": 42, "magnetic_order": "none"}, "notes_on_the_results": {"notes": ["The free electrons' plasma energy is 11.22 eV (10.9 along a, 11.0 along b and 11.7 along c). With the transitions between bands, the lowest plasmon lies at 13.92 eV, where the mean ε₁ rises through zero and ε₂, with the free electrons' part, is 0.50.", "Up to 8 eV, the mean ε₂ of the transitions between bands has a local peak of 27 at 2.4 eV. It is already over 1 at 0.3 eV, the lowest energy that is looked at, so no onset is given. A clear window, in which it stays under 1 just above the plasmon, is looked for only where the plasmon lies under 5 eV.", "At 633 nm, depending on the polarisation, it reflects 78% along a, 75% along b and 79% along c, a contrast of 4 points.", "Between 0.5 and 5 eV, a small sphere of it in water absorbs with its most prominent peak at 2.04 eV, where its cross-section for each volume is 7.7 μm² per μm³ and ε is −15 + 18i for the polarisation that absorbs most. By 5 eV that cross-section has risen further, to 37. The sphere's plasmon needs ε₁ near −3.5 and a small ε₂."]}, "run_times": {"this_property": ["r²SCAN single point with independent-particle optics (8 atoms, 512 k-points, 77 bands, k·p interpolation between the k-points): 78 s on 4 vCPUs (AMD EPYC)."]}}